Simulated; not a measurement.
{"formula": "MgFe2O5", "space_group": "Cmcm", "property": "phonon spectrum", "method": {"name": "harmonic phonons by finite displacements in r²SCAN+U", "program": "The DFT code for the forces and phonopy 4.13 for the interpolation, with our own scripts for the force constants and sums", "known_error": "In our tests of r²SCAN on magnetic insulators, mostly with a U, the highest optical frequency at Γ, without any longitudinal shift, was typically 1% from the measured one and at worst 35% (17 crystals), and the entropy, which lacks the spins' part, up to 22% too low (4)."}, "notes": ["The force constants are from frozen waves at 8 distinct wavevectors, on a superlattice that is at least 7 Å across.", "Its magnetic state has less symmetry than its space group, as has any distortion that comes with it, which can split modes, and where it makes two kinds of one named point, the softer is listed.", "On a superlattice under 10 Å across the displacements may be off by 5% or more, since it has few of the long waves on which they rest.", "The sums over the modes are given whether or not the crystal survives to each temperature, and leave out anharmonicity, thermal expansion and the spins' part.", "An instability between the calculated wavevectors could be missed, as could a weak one to a uniform strain.", "The Debye temperature is that of a Debye spectrum with the same mean frequency, and can lie far from the usual one, which rests on the sound waves.", "The dispersion's lines are in the reciprocal axes of the conventional cell, and run from Γ up to the wave that doubles the primitive cell. A point with * is interpolated, which is least sure for the lowest branches, and can make a real mode imaginary. On a superlattice under 10 Å across, a low mode with * can be off by half or more, as one was in our test of HfVGe. The moments make some equivalent directions unlike. Each line is only one of those, and its indices don't say which. Without the LO–TO splitting, its longitudinal modes may be too low at ζ = 0, and any interpolated point is less sure.", "Wavevectors q are in the reciprocal axes of the conventional cell. After ≡ comes the shortest equivalent one.", "The remaining notes are on the crystal's structure and ground state.", "In our tests on oxides, the gap in r²SCAN with a U missed measured ones by 0.5 eV on average, and was about as often too wide as too narrow.", "r²SCAN+U can choose the wrong magnetic order, or give one to a crystal that really has none."], "caution": "Some of these results are doubtful; see the notes after them.", "structure": {"cell": {"a": 3.943, "b": 9.425, "c": 9.483}, "sites": [["Mg", "4c", 0, 0.2088, 0.25], ["Fe", "8f", 0, 0.1389, 0.5582], ["O", "4c", 0, 0.7818, 0.25], ["O", "8f", 0, 0.0446, 0.1146], ["O", "8f", 0, 0.3095, 0.0537]], "relaxed_in": "r²SCAN+U (U = 2.5 eV on Fe)", "starting_structure": "a calculated one from the Alexandria database"}, "values": {"has_imaginary_modes": false, "highest_frequency_cm-1": 727, "optical_frequencies_at_gamma_cm-1": [115, 123, 144, 165, 172, 205, 213, 219, 226, 239, 242, 263, 264, 268, 275, 293, 317, 354, 356, 365, 376, 385, 400, 409, 418, 420, 426, 435, 437, 448, 454, 482, 485, 495, 508, 511, 545, 546, 553, 594, 604, 644, 684, 685, 718], "frequencies_at_zone_boundary_cm-1": {"q = (0, 0, 1/2)": [72, 72, 76, 76, 134, 134, 154, 154, 201, 201, 253, 253, 262, 262, 267, 267, 271, 271, 302, 302, 350, 350, 383, 383, 387, 387, 412, 412, 425, 425, 441, 441, 460, 460, 478, 478, 512, 512, 526, 526, 562, 562, 600, 600, 665, 665, 705, 705], "q = (1, 0, 0) ≡ (0, 1, 0)": [85, 95, 143, 156, 158, 165, 166, 170, 171, 191, 196, 217, 226, 227, 252, 258, 269, 272, 286, 292, 311, 325, 346, 380, 392, 400, 405, 417, 429, 438, 438, 441, 447, 483, 485, 495, 506, 522, 529, 536, 542, 554, 595, 605, 679, 684, 715, 727], "q = (1/2, 1/2, 0)": [92, 99, 136, 145, 156, 178, 183, 215, 218, 227, 234, 240, 246, 267, 269, 279, 297, 297, 301, 310, 325, 328, 339, 346, 360, 377, 377, 380, 396, 416, 426, 448, 466, 471, 472, 488, 500, 512, 513, 518, 576, 577, 602, 608, 656, 679, 689, 715], "q = (1, 0, 1/2) ≡ (0, 1, 1/2)": [114, 114, 156, 156, 163, 163, 165, 165, 176, 176, 220, 220, 237, 237, 253, 253, 272, 272, 281, 281, 326, 326, 349, 349, 382, 382, 414, 414, 430, 430, 441, 441, 477, 477, 482, 482, 508, 508, 544, 544, 548, 548, 600, 600, 683, 683, 721, 721], "q = (1/2, 1/2, 1/2)": [117, 117, 146, 146, 148, 148, 198, 198, 213, 213, 246, 246, 260, 260, 281, 281, 292, 292, 307, 307, 318, 318, 328, 328, 357, 357, 387, 387, 406, 406, 447, 447, 455, 455, 476, 476, 509, 509, 535, 535, 569, 569, 597, 597, 671, 671, 706, 706]}, "dispersion_cm-1": {"(ζ, 0, 0)": {"ζ = 0": [0, 0, 0, 115, 123, 144, 165, 172, 205, 213, 219, 226, 239, 242, 263, 264, 268, 275, 293, 317, 354, 356, 365, 376, 385, 400, 409, 418, 420, 426, 435, 437, 448, 454, 482, 485, 495, 508, 511, 545, 546, 553, 594, 604, 644, 684, 685, 718], "ζ = 1/2*": [94, 130, 146, 165, 165, 172, 177, 185, 188, 216, 227, 251, 251, 268, 278, 285, 289, 292, 298, 313, 319, 328, 342, 349, 366, 370, 370, 384, 400, 420, 434, 439, 465, 468, 479, 480, 500, 512, 519, 520, 577, 580, 588, 603, 659, 680, 691, 715], "ζ = 1": [85, 95, 143, 156, 158, 165, 166, 170, 171, 191, 196, 217, 226, 227, 252, 258, 269, 272, 286, 292, 311, 325, 346, 380, 392, 400, 405, 417, 429, 438, 438, 441, 447, 483, 485, 495, 506, 522, 529, 536, 542, 554, 595, 605, 679, 684, 715, 727]}, "(0, ζ, 0)": {"ζ = 0": [0, 0, 0, 115, 123, 144, 165, 172, 205, 213, 219, 226, 239, 242, 263, 264, 268, 275, 293, 317, 354, 356, 365, 376, 385, 400, 409, 418, 420, 426, 435, 437, 448, 454, 482, 485, 495, 508, 511, 545, 546, 553, 594, 604, 644, 684, 685, 718], "ζ = 1/2*": [54, 65, 130, 132, 137, 147, 163, 170, 173, 195, 207, 227, 234, 241, 253, 268, 270, 278, 284, 315, 316, 337, 354, 380, 387, 399, 403, 411, 420, 437, 438, 447, 469, 473, 481, 495, 497, 504, 524, 537, 541, 560, 595, 605, 661, 684, 698, 722], "ζ = 1": [85, 95, 143, 156, 158, 165, 166, 170, 171, 191, 196, 217, 226, 227, 252, 258, 269, 272, 286, 292, 311, 325, 346, 380, 392, 400, 405, 417, 429, 438, 438, 441, 447, 483, 485, 495, 506, 522, 529, 536, 542, 554, 595, 605, 679, 684, 715, 727]}, "(0, 0, ζ)": {"ζ = 0": [0, 0, 0, 115, 123, 144, 165, 172, 205, 213, 219, 226, 239, 242, 263, 264, 268, 275, 293, 317, 354, 356, 365, 376, 385, 400, 409, 418, 420, 426, 435, 437, 448, 454, 482, 485, 495, 508, 511, 545, 546, 553, 594, 604, 644, 684, 685, 718], "ζ = 1/4*": [37, 38, 69, 101, 109, 147, 162, 183, 186, 217, 233, 246, 250, 259, 260, 267, 273, 275, 285, 310, 350, 354, 372, 373, 390, 402, 410, 414, 424, 426, 433, 441, 451, 461, 473, 490, 497, 512, 516, 534, 550, 564, 596, 603, 650, 679, 694, 714], "ζ = 1/2": [72, 72, 76, 76, 134, 134, 154, 154, 201, 201, 253, 253, 262, 262, 267, 267, 271, 271, 302, 302, 350, 350, 383, 383, 387, 387, 412, 412, 425, 425, 441, 441, 460, 460, 478, 478, 512, 512, 526, 526, 562, 562, 600, 600, 665, 665, 705, 705]}}, "density_of_states": {"bin_width_cm-1": 40, "percent_of_modes": [0, 1, 3, 7, 7, 6, 8, 9, 8, 7, 8, 8, 7, 6, 4, 2, 3, 5, 0]}, "mean_frequency_cm-1": 372, "mean_frequency_by_element_cm-1": {"Mg": 323, "Fe": 286, "O": 417}, "debye_temperature_of_the_mean_frequency_K": 714, "widest_gap_cm-1": 32, "branch_groups": [{"branches": 44, "range_cm-1": [0, 612], "kinetic_energy_percent": {"O": 60, "Fe": 26, "Mg": 13}}, {"branches": 4, "range_cm-1": [644, 727], "kinetic_energy_percent": {"O": 86, "Fe": 12}}], "zero_point_energy_meV_per_atom": 69.2, "vibrational_free_energy_meV_per_atom": {"50 K": 69, "100 K": 68, "200 K": 61, "298 K": 48, "600 K": -30, "1000 K": -189}, "vibrational_entropy_J_per_K_mol_atoms": {"50 K": 0.6, "100 K": 3.1, "200 K": 10.2, "298 K": 16.9, "600 K": 31.8, "1000 K": 43.9}, "isochoric_heat_capacity_J_per_K_mol_atoms": {"50 K": 1.6, "100 K": 6.3, "200 K": 14.5, "298 K": 18.8, "600 K": 23.1, "1000 K": 24.2}, "isochoric_specific_heat_at_298_K_J_per_g_K": 0.698, "mean_on_site_force_constant_N_per_m": {"Mg": 165, "Fe": 337, "O": 191}, "rms_displacement_along_one_axis_at_298_K_Å": {"Mg": 0.075, "Fe": 0.065, "O": 0.085}, "rms_displacement_along_one_axis_at_0_K_Å": {"Mg": 0.05, "Fe": 0.037, "O": 0.057}, "rms_displacement_by_axis_at_298_K_Å": {"Mg": {"a": 0.082, "b": 0.076, "c": 0.067}, "Fe": {"a": 0.069, "b": 0.06, "c": 0.064}, "O": {"a": 0.101, "b": 0.074, "c": 0.078}}}, "ground_state": {"method": "r²SCAN+U", "program": "dft", "energy_above_hull_meV_per_atom": 156, "magnetic_order": "antiferromagnetic"}, "notes_on_the_results": {"notes": ["With so small a gap the electrons are smeared by 0.15 eV, as a metal's are, which can put some of them across it.", "The band gap in r²SCAN+U is too small for Born charges, so the LO–TO splitting is left out near Γ, and the top of each band of modes may be too low. So may the highest frequency, and any gap between the bands may be too wide or not be real.", "The zone's boundary is listed only where a wave doubles the cell. The softest mode there has 54% of its kinetic energy on Fe and 37% on O, and moves the atoms mostly along a. O moves furthest.", "The forces are those of its calculated antiferromagnetic order at 0 K.", "The remaining notes are on the crystal's structure and ground state.", "In its magnetic order, a distortion shifts atoms by up to 0.01 Å, which is averaged out in the structure that is given."]}, "run_times": {"this_property": ["r²SCAN+U single point, 114 runs (spin-polarised): from 37 s (32 atoms, 120 k-points) to 2.2 min (64 atoms, 60 k-points) on 16 vCPUs (AMD EPYC), summing to 2.6 h.", "phonopy, phonon spectrum and thermal properties from given force constants (16 atoms): 2 s on 4 vCPUs (AMD EPYC).", "phonopy, phonon density of states from given force constants (16 atoms): 2 s on 4 vCPUs (AMD EPYC).", "phonopy, phonon dispersion from given force constants (16 atoms): 2 s on 4 vCPUs (AMD EPYC).", "Together these used 42 vCPU-hours."]}}